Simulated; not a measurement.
{"formula": "MgBeSe2", "space_group": "Cm", "property": "Seebeck coefficient against doping and temperature", "of": {"carriers": "electrons"}, "method": {"name": "Boltzmann equation at a constant relaxation time, on r²SCAN's bands with spin–orbit coupling", "program": "The DFT code and BoltzTraP2 26.3.1", "known_error": "In our only tests with gaps over 1 eV in r²SCAN, on three oxides and TiCoSb, whose gaps reach 2.2 eV, it fell short of all 14 measured coefficients, typically by a third."}, "notes": ["BoltzTraP2 interpolated the bands from 440 k-points that symmetry leaves distinct, and misses further points near the edges by about 1 meV.", "Each mass is that of one parabolic band with as many electrons and the same conductivity or Seebeck coefficient.", "The values without an axis are for grains of all orientations side by side. In so low a symmetry the axes are the conductivity's principal ones, which are found anew at each doping and temperature.", "While one sign of carrier conducts, the coefficient depends on how the relaxation time changes with energy, and not on its length. The second set of values has scattering in proportion to the density of states, which in doped crystals missed measurements by more, nearly always falling short, and sometimes had the wrong sign.", "The highest power factor is sought among the dopings of 10¹⁷ to 10²¹ per cm³ that give the coefficient the carriers' own sign, and leave the Fermi level within 0.5 eV of the gap.", "Doping only moves the Fermi level in the static crystal's bands, which is crude at 10²¹ per cm³. Phonon drag and polarons are left out, and whether the crystal can be so doped or so heated isn't calculated.", "The remaining notes are on the crystal's structure and ground state.", "The gap in r²SCAN is typically 20 to 30% too narrow, by our tests."], "values": {"net_doping_per_cm3": [1e+18, 1e+19, 1e+20, 1e+21], "seebeck_coefficient_microvolt_per_K": {"300 K": [-494, -298, -123, -32], "600 K": [-584, -386, -197, -61], "900 K": [-637, -439, -246, -88]}, "seebeck_coefficient_with_scattering_by_density_of_states_microvolt_per_K": {"300 K": [-442, -250, -89, -17], "600 K": [-533, -336, -152, -35], "900 K": [-585, -387, -196, -54]}, "seebeck_coefficient_by_axis_microvolt_per_K": {"best conducting": {"300 K": [-496, -300, -124, -36], "600 K": [-586, -389, -200, -68], "900 K": [-642, -445, -252, -96]}, "second": {"300 K": [-493, -298, -125, -36], "600 K": [-588, -390, -202, -68], "900 K": [-644, -446, -254, -95]}, "third": {"300 K": [-491, -295, -120, -17], "600 K": [-576, -378, -188, -36], "900 K": [-620, -422, -228, -57]}}, "conductivity_over_relaxation_time_1e18_per_ohm_m_s": {"300 K": [0.063, 0.63, 6.2, 52], "600 K": [0.061, 0.6, 5.9, 51], "900 K": [0.058, 0.58, 5.7, 50]}, "conductivity_over_relaxation_time_by_axis_1e18_per_ohm_m_s": {"best conducting": {"300 K": [0.07, 0.7, 7.0, 63], "600 K": [0.069, 0.69, 6.8, 63], "900 K": [0.067, 0.67, 6.6, 62]}, "second": {"300 K": [0.064, 0.63, 6.2, 59], "600 K": [0.062, 0.62, 6.1, 59], "900 K": [0.061, 0.61, 6.0, 58]}, "third": {"300 K": [0.055, 0.55, 5.3, 34], "600 K": [0.051, 0.51, 4.9, 33], "900 K": [0.046, 0.46, 4.4, 30]}}, "fermi_level_above_the_conduction_band_bottom_eV": {"300 K": [-0.08, -0.02, 0.07, 0.33], "600 K": [-0.22, -0.1, 0.04, 0.32], "900 K": [-0.38, -0.2, -0.01, 0.31]}, "conductivity_mass_in_electron_masses": {"300 K": [0.45, 0.45, 0.46, 0.54], "600 K": [0.47, 0.47, 0.47, 0.55], "900 K": [0.49, 0.49, 0.49, 0.56]}, "seebeck_mass_in_electron_masses": {"300 K": [1.0, 1.0, 1.0, 1.1], "600 K": [1.0, 1.0, 1.0, 1.0], "900 K": [1.0, 1.0, 1.0, 1.0]}, "highest_power_factor_over_relaxation_time_1e10_W_per_m_K2_s": {"300 K": 9.4, "600 K": 25, "900 K": 44}, "doping_at_that_power_factor_per_cm3": {"300 K": 9e+19, "600 K": 2e+20, "900 K": 4e+20}, "seebeck_coefficient_at_that_power_factor_microvolt_per_K": {"300 K": -131, "600 K": -137, "900 K": -143}, "gap_of_these_bands_eV": 3.25}, "structure": {"cell": {"a": 12.912, "b": 3.875, "c": 6.926, "beta": 99.02}, "sites": [["Mg", "2a", 0, 0, 0], ["Mg", "2a", 0.241, 0, 0.7266], ["Be", "2a", 0.4894, 0, 0.4793], ["Be", "2a", 0.748, 0, 0.2476], ["Se", "2a", 0.2002, 0, 0.0782], ["Se", "2a", 0.4404, 0, 0.7742], ["Se", "2a", 0.6658, 0, 0.5121], ["Se", "2a", 0.9247, 0, 0.323]], "relaxed_in": "r²SCAN", "starting_structure": "a calculated one from the Alexandria database"}, "ground_state": {"method": "r²SCAN", "program": "dft", "energy_above_hull_meV_per_atom": 60, "magnetic_order": "none"}, "notes_on_the_results": {"notes": ["The bands have a gap of 3.25 eV, against a gap of 3.33 eV without spin–orbit coupling.", "Within 0.3 eV of their bottom, the conduction bands have minima at the zone-boundary point k = (0.5, 0.5, −0.5) (2 valleys), at the zone-boundary point k = (1, 0, 0) (one valley, 0.01 eV higher) and at Γ (one valley, 0.24 eV higher). Here k is in the reciprocal axes of the conventional cell. Valleys with a barrier of under 15 meV between them count as one."]}, "run_times": {"this_property": ["r²SCAN+SOC single point with band energies, 3 runs (8 atoms, 60 k-points): from 16 s (bands at 69 k-points) to 48 s (bands at 213 k-points) on 16 vCPUs (AMD EPYC), summing to 95 s.", "BoltzTraP2, band interpolation and Boltzmann transport (8 atoms, 18 bands, 440 irreducible k-points): 9 s on 4 vCPUs (AMD EPYC).", "BoltzTraP2, band interpolation and search for valleys (8 atoms, 18 bands, 440 irreducible k-points): 5 s on 4 vCPUs (AMD EPYC).", "Together these used 26 vCPU-minutes."]}}